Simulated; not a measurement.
{"formula": "CaMg2Sb2", "space_group": "P-3m1", "property": "Bader charges", "method": {"name": "r²SCAN+rVV10, with Bader's analysis of the density", "program": "our DFT code", "known_error": "In our tests on over 100 crystals, our DFT code's and VASP's mean charges of an element differed by 0.01 e in the median, and by about 0.3 e at most, in perchlorates, where our DFT code's match a calculation with all the electrons."}, "notes": ["A Bader charge is not an oxidation state: in a salt it's usually smaller, and in an alloy it also counts how the atoms share the space.", "Our own script averages the atoms' charges, and gives any maximum of the density on a bond between two like atoms of a non-metal or metalloid to those atoms.", "The values leave out spin–orbit coupling.", "The remaining notes are on the crystal's structure and ground state.", "Without spin–orbit coupling, a narrow gap in r²SCAN+rVV10 of a compound of Sb, Te, Hg or Tl can be too wide as well as too narrow.", "With spin–orbit coupling a gap in r²SCAN+rVV10 is usually too narrow, so it needn't be nearer the real one than the gap without."], "values": {"mean_charges_e": {"Ca": 1.45, "Mg": 1.56, "Sb": -2.28}, "mean_basin_volumes_Å3": {"Ca": 15.3, "Mg": 7.5, "Sb": 55.2}}, "structure": {"cell": {"a": 4.648, "c": 7.523}, "sites": [["Ca", "1a", 0, 0, 0], ["Mg", "2d", "1/3", "2/3", 0.3687], ["Sb", "2d", "1/3", "2/3", 0.7549]], "relaxed_in": "r²SCAN+rVV10", "starting_structure": "a measured one from the Crystallography Open Database"}, "ground_state": {"method": "r²SCAN+rVV10", "program": "our DFT code", "energy_above_hull_meV_per_atom": 0, "magnetic_order": "none"}, "run_times": {"this_property": ["Our DFT code, r²SCAN+rVV10 single point with Bader charges (5 atoms, 320 k-points): 12 s on 4 vCPUs (AMD EPYC)."]}}